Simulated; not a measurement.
{"formula": "K3LaEr2S6", "space_group": "C2/m", "property": "relaxed structure and formation energy", "method": {"name": "r²SCAN+rVV10", "program": "our DFT code"}, "notes": ["A learned potential took the relaxation's first steps, and DFT finished it. No distortion of lower symmetry was looked for, except any that an order of spins or orbitals brings, so the crystal may be unstable against one.", "The hull is built from a list of measured and predicted phases of these elements, in the same method. Most of those were relaxed by a learned potential and then loosely by DFT, which in a few left the potential's cell as it was.", "A label such as K1 counts that element's sites, in the structure's order.", "The formation energy is relative to bcc K, double hcp La, hcp Er (taken without spin, though weak 5d moments would lower that metal by about 20 meV per atom in r²SCAN with 4f frozen) and orthorhombic S₈.", "Our list of phases has no other structure of this formula, so none was compared.", "Er is calculated as trivalent, with its 4f electrons held in the core, so their moment and levels are left out. Its PAW file is pslibrary's, regenerated with an added f projector that was set by agreement with VASP.", "Holding 4f in the core leaves false steps in formation energy from one lanthanide to the next. The energy above the hull mostly cancels these steps. A frozen 4f shell overstates the lanthanides' contraction. In our r²SCAN tests against measured cells, insulators' volumes were typically 2% too large with Pr or Nd and 1 to 2% too small with Dy to Tm, against 0.5% too large with Y, La or Lu.", "The gap in r²SCAN+rVV10 is usually too narrow, but the 4f levels that are left out, above all Pr's and Tb's, can really lie inside a wide gap, and make the real one narrower still."], "values": {"formation_energy_eV_per_atom": -2.196, "energy_above_hull_meV_per_atom": 10, "band_gap_eV": 2.77, "gap_is_direct": false, "least_direct_gap_eV": 3.07, "density_g_per_cm3": 4.15, "volume_Å3_per_atom": 26.14, "magnetic_order_without_4f_moments": "none", "dimensions_of_bonding": 3, "is_polar": false, "nearest_neighbours_Å": {"Er–S": 2.74, "La–S": 2.88, "K–S": 3.11}, "neighbours": {"K1": "6 S (2 at 3.11 and 4 at 3.22 Å) [KS₆ octahedron, angles 78 to 102°]", "K2": "6 S (2 at 3.12, 2 at 3.21 and 2 at 3.23 Å) [KS₆ octahedron, angles 78 to 102°]", "La": "6 S at 2.88 Å [LaS₆ octahedron, angles 84 to 96°]", "Er": "6 S at 2.74 Å [ErS₆ octahedron, angles 84 to 93°]", "S1": "2 Er at 2.74 Å, 1 La at 2.88 Å and 3 K (1 at 3.11 and 2 at 3.21 Å)", "S2": "2 Er at 2.74 Å, 1 La at 2.88 Å and 3 K (1 at 3.12, 1 at 3.22 and 1 at 3.23 Å)"}, "lowest_mixture_of_other_formulas": [{"formula": "KErS2", "space_group": "R-3m", "share_of_atoms": 0.667, "formation_energy_eV_per_atom": -2.207, "structure_is_from": "the Materials Project"}, {"formula": "KLaS2", "space_group": "R-3m", "share_of_atoms": 0.333, "formation_energy_eV_per_atom": -2.205, "structure_is_from": "the Materials Project"}], "energy_above_that_mixture_meV_per_atom": 10}, "structure": {"cell": {"a": 7.061, "b": 12.232, "c": 7.638, "beta": 108}, "sites": [["K", "2a", 0, 0, 0], ["K", "4g", 0, 0.3355, 0], ["La", "2d", 0, 0.5, 0.5], ["Er", "4h", 0, 0.1669, 0.5], ["S", "4i", 0.2199, 0, 0.7049], ["S", "8j", 0.2428, 0.3258, 0.7053]], "relaxed_in": "r²SCAN+rVV10", "before_relaxation": {"source": "a calculated one from the Alexandria database", "space_group": "C2/m", "cell": {"a": 7.117, "b": 12.328, "c": 7.747, "beta": 107.86}, "sites": [["K", "2a", 0, 0, 0], ["K", "4g", 0, 0.3346, 0], ["La", "2d", 0, 0.5, 0.5], ["Er", "4h", 0, 0.1669, 0.5], ["S", "4i", 0.2202, 0, 0.7025], ["S", "8j", 0.2412, 0.3263, 0.7023]]}}, "notes_on_the_results": {"notes": ["Through its 6 S, La shares edges with 6 Er. Through its 6 S, Er shares edges with 3 La and 3 Er. That count leaves out K.", "No moments survive from a start with parallel spins.", "The band gap is indirect, from Γ to the zone-boundary point k = (0, 1, 0). The least direct gap lies at a point near k = (0, 0.89, 0). Here k is in the reciprocal axes of the conventional cell."], "on_the_method": {"known_error": "On compounds with a large volume per atom in our tests, it missed measured formation enthalpies by 0.06 eV per atom and volumes by 1.7% on average. Its competing phases and elements may have used any of our builds. Put on one zero, their energies agreed within 0.13 meV per atom in nine of ten, but about one magnetic run in fifty ended in another state."}}, "run_times": {"relaxation_and_ground_state": ["The learned potential PET-OMat, first guess at the structure, which DFT may not use (12 atoms): 6 s on 4 vCPUs (AMD EPYC).", "Our DFT code, r²SCAN+rVV10 single point (12 atoms, 40 k-points, spin-polarised): 35 s on 4 vCPUs (Intel Xeon).", "Our DFT code, r²SCAN+rVV10 single point (12 atoms, 135 k-points): 9 s on 16 vCPUs (Intel Xeon).", "Our DFT code, r²SCAN+rVV10 relaxation (12 atoms, 40 k-points, 5 steps): 18 s on 16 vCPUs (Intel Xeon).", "Our DFT code, r²SCAN+rVV10 single point with band energies (12 atoms, 40 k-points, bands at 77 k-points): 10 s on 16 vCPUs (Intel Xeon).", "Our DFT code, r²SCAN+rVV10 single point with band energies, 2 runs (12 atoms, 40 k-points): 17 s (bands at 10 k-points) and 21 s (bands at 18 k-points) on 4 vCPUs (Intel Xeon).", "Together these used 15 vCPU-minutes."]}}